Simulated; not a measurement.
{"formula": "FeBO3", "space_group": "Pnma", "property": "phonon spectrum", "method": {"name": "harmonic phonons by finite displacements in r²SCAN+U", "program": "The DFT code for the forces and phonopy 4.13 for the interpolation, with our own scripts for the force constants and sums", "known_error": "In our tests of r²SCAN on magnetic insulators, mostly with a U, the highest optical frequency at Γ, without any longitudinal shift, was typically 1% from the measured one and at worst 35% (17 crystals), and the entropy, which lacks the spins' part, up to 22% too low (4)."}, "notes": ["The force constants are from frozen waves at 8 distinct wavevectors, on a superlattice that is at least 8 Å across.", "The LO–TO splitting is from Born charges and ε∞ found by perturbation theory with PBEsol+U, on the crystal as relaxed in PBEsol+U, with a U of 3.5 eV on Fe, so the longitudinal modes and the highest frequency are less sure than the rest.", "The optical frequencies at Γ are without the shift of the longitudinal modes.", "On a superlattice under 10 Å across the displacements may be off by 5% or more, since it has few of the long waves on which they rest.", "The sums over the modes are given whether or not the crystal survives to each temperature, and leave out anharmonicity, thermal expansion and the spins' part.", "An instability between the calculated wavevectors could be missed, as could a weak one to a uniform strain.", "The Debye temperature is that of a Debye spectrum with the same mean frequency, and can lie far from the usual one, which rests on the sound waves.", "The dispersion's lines are in the reciprocal axes of the conventional cell, and run from Γ up to the wave that doubles the primitive cell. A point with * is interpolated, which is least sure for the lowest branches, and can make a real mode imaginary. At ζ = 0 the longitudinal modes have their shift for that direction. On a superlattice under 10 Å across, a low mode with * can be off by half or more, as one was in our test of HfVGe.", "Wavevectors q are in the reciprocal axes of the conventional cell.", "The remaining notes are on the crystal's structure and ground state.", "In our tests on oxides, the gap in r²SCAN with a U missed measured ones by 0.5 eV on average, and was about as often too wide as too narrow.", "r²SCAN+U can choose the wrong magnetic order, or give one to a crystal that really has none."], "values": {"has_imaginary_modes": false, "highest_frequency_cm-1": 1366, "optical_frequencies_at_gamma_cm-1": [132, 150, 175, 175, 203, 204, 207, 218, 247, 248, 254, 258, 262, 263, 268, 270, 310, 322, 333, 337, 338, 345, 349, 349, 357, 382, 399, 407, 419, 431, 455, 469, 567, 574, 576, 587, 590, 607, 609, 623, 649, 698, 703, 729, 744, 927, 934, 941, 943, 1179, 1189, 1202, 1244, 1246, 1252, 1257, 1323], "highest_longitudinal_frequency_at_gamma_cm-1": 1366, "frequencies_at_zone_boundary_cm-1": {"q = (0, 1/2, 0)": [90, 90, 117, 117, 182, 182, 187, 187, 194, 194, 223, 223, 244, 244, 246, 246, 261, 261, 284, 284, 327, 327, 344, 344, 350, 350, 375, 375, 414, 414, 424, 424, 445, 445, 534, 534, 571, 571, 588, 588, 619, 619, 632, 632, 702, 702, 737, 737, 931, 931, 942, 942, 1195, 1195, 1249, 1249, 1250, 1250, 1321, 1321], "q = (1/2, 0, 0)": [116, 116, 124, 124, 179, 179, 204, 204, 207, 207, 231, 231, 250, 250, 254, 254, 288, 288, 290, 290, 319, 319, 320, 320, 348, 348, 358, 358, 387, 387, 432, 432, 469, 469, 516, 516, 571, 571, 584, 584, 613, 613, 637, 637, 722, 722, 773, 773, 934, 934, 938, 938, 1182, 1182, 1243, 1243, 1252, 1252, 1270, 1270], "q = (1/2, 0, 1/2)": [134, 134, 136, 136, 177, 177, 203, 203, 216, 216, 217, 217, 248, 248, 260, 260, 282, 282, 296, 296, 308, 308, 320, 320, 360, 360, 375, 375, 402, 402, 440, 440, 451, 451, 451, 451, 553, 553, 574, 574, 630, 630, 654, 654, 718, 718, 720, 720, 938, 938, 940, 940, 1209, 1209, 1220, 1220, 1260, 1260, 1330, 1330], "q = (0, 0, 1/2)": [141, 141, 170, 170, 174, 174, 199, 199, 203, 203, 237, 237, 240, 240, 266, 266, 268, 268, 301, 301, 315, 315, 324, 324, 331, 331, 344, 344, 380, 380, 428, 428, 461, 461, 485, 485, 553, 553, 576, 576, 624, 624, 656, 656, 716, 716, 731, 731, 929, 929, 946, 946, 1194, 1194, 1241, 1241, 1262, 1262, 1339, 1339], "q = (1/2, 1/2, 1/2)": [144, 144, 144, 144, 176, 176, 176, 176, 225, 225, 225, 225, 262, 262, 262, 262, 290, 290, 290, 290, 312, 312, 312, 312, 357, 357, 357, 357, 412, 412, 412, 412, 465, 465, 465, 465, 560, 560, 560, 560, 644, 644, 644, 644, 719, 719, 719, 719, 938, 938, 938, 938, 1210, 1210, 1210, 1210, 1298, 1298, 1298, 1298], "q = (0, 1/2, 1/2)": [150, 150, 165, 165, 180, 180, 191, 191, 206, 206, 224, 224, 252, 252, 253, 253, 287, 287, 301, 301, 305, 305, 314, 314, 337, 337, 353, 353, 388, 388, 416, 416, 454, 454, 495, 495, 556, 556, 567, 567, 629, 629, 656, 656, 715, 715, 731, 731, 928, 928, 946, 946, 1195, 1195, 1231, 1231, 1296, 1296, 1311, 1311], "q = (1/2, 1/2, 0)": [151, 151, 151, 151, 161, 161, 161, 161, 227, 227, 227, 227, 259, 259, 259, 259, 288, 288, 288, 288, 327, 327, 327, 327, 345, 345, 345, 345, 393, 393, 393, 393, 508, 508, 508, 508, 577, 577, 577, 577, 626, 626, 626, 626, 741, 741, 741, 741, 936, 936, 936, 936, 1220, 1220, 1220, 1220, 1261, 1261, 1261, 1261]}, "dispersion_cm-1": {"(ζ, 0, 0)": {"ζ = 0": [0, 0, 0, 132, 150, 175, 175, 203, 204, 207, 218, 248, 254, 258, 258, 262, 263, 270, 310, 320, 322, 333, 337, 345, 349, 349, 357, 367, 382, 399, 407, 431, 455, 461, 469, 567, 574, 576, 587, 590, 607, 609, 623, 649, 698, 729, 744, 785, 927, 935, 941, 943, 1179, 1189, 1202, 1244, 1246, 1252, 1281, 1323], "ζ = 1/4*": [62, 67, 115, 148, 155, 161, 172, 199, 212, 216, 233, 239, 246, 250, 260, 270, 278, 282, 291, 308, 308, 325, 332, 337, 348, 351, 355, 369, 377, 399, 411, 449, 465, 465, 470, 553, 571, 579, 580, 588, 609, 613, 627, 646, 709, 727, 755, 783, 929, 936, 939, 942, 1179, 1187, 1215, 1243, 1244, 1259, 1278, 1300], "ζ = 1/2": [116, 116, 124, 124, 179, 179, 204, 204, 207, 207, 231, 231, 250, 250, 254, 254, 288, 288, 290, 290, 319, 319, 320, 320, 348, 348, 358, 358, 387, 387, 432, 432, 469, 469, 516, 516, 571, 571, 584, 584, 613, 613, 637, 637, 722, 722, 773, 773, 934, 934, 938, 938, 1182, 1182, 1243, 1243, 1252, 1252, 1270, 1270]}, "(0, ζ, 0)": {"ζ = 0": [0, 0, 0, 135, 150, 175, 175, 203, 207, 214, 218, 247, 248, 254, 258, 263, 263, 268, 270, 310, 322, 337, 338, 345, 349, 349, 357, 382, 399, 407, 419, 427, 455, 458, 469, 567, 574, 576, 587, 590, 607, 609, 623, 656, 698, 703, 729, 744, 927, 934, 941, 943, 1189, 1202, 1244, 1246, 1252, 1257, 1301, 1323], "ζ = 1/4*": [48, 63, 100, 122, 149, 176, 177, 196, 202, 210, 234, 242, 244, 249, 251, 255, 256, 267, 271, 306, 316, 332, 339, 343, 348, 351, 362, 390, 407, 412, 425, 426, 432, 456, 499, 558, 573, 574, 588, 589, 613, 615, 623, 649, 699, 703, 731, 742, 928, 933, 941, 943, 1191, 1200, 1246, 1247, 1251, 1255, 1309, 1325], "ζ = 1/2": [90, 90, 117, 117, 182, 182, 187, 187, 194, 194, 223, 223, 244, 244, 246, 246, 261, 261, 284, 284, 327, 327, 344, 344, 350, 350, 375, 375, 414, 414, 424, 424, 445, 445, 534, 534, 571, 571, 588, 588, 619, 619, 632, 632, 702, 702, 737, 737, 931, 931, 942, 942, 1195, 1195, 1249, 1249, 1250, 1250, 1321, 1321]}, "(0, 0, ζ)": {"ζ = 0": [0, 0, 0, 132, 150, 175, 175, 204, 205, 207, 218, 247, 254, 258, 262, 263, 268, 270, 291, 310, 333, 334, 337, 338, 345, 349, 357, 380, 382, 399, 419, 431, 447, 455, 469, 567, 576, 576, 587, 590, 607, 609, 623, 649, 698, 703, 744, 757, 927, 934, 942, 943, 1179, 1189, 1202, 1244, 1252, 1257, 1323, 1366], "ζ = 1/4*": [85, 99, 144, 151, 154, 183, 190, 196, 200, 217, 233, 239, 243, 246, 264, 268, 269, 274, 275, 299, 325, 327, 330, 338, 339, 341, 342, 358, 374, 408, 412, 427, 452, 469, 472, 533, 564, 568, 574, 585, 603, 629, 636, 657, 704, 709, 739, 748, 927, 930, 945, 946, 1181, 1203, 1206, 1253, 1255, 1291, 1294, 1361], "ζ = 1/2": [141, 141, 170, 170, 174, 174, 199, 199, 203, 203, 237, 237, 240, 240, 266, 266, 268, 268, 301, 301, 315, 315, 324, 324, 331, 331, 344, 344, 380, 380, 428, 428, 461, 461, 485, 485, 553, 553, 576, 576, 624, 624, 656, 656, 716, 716, 731, 731, 929, 929, 946, 946, 1194, 1194, 1241, 1241, 1262, 1262, 1339, 1339]}}, "density_of_states": {"bin_width_cm-1": 100, "percent_of_modes": [1, 12, 20, 16, 9, 8, 7, 7, 0, 7, 0, 2, 9, 2]}, "mean_frequency_cm-1": 534, "mean_frequency_by_element_cm-1": {"Fe": 240, "B": 877, "O": 517}, "debye_temperature_of_the_mean_frequency_K": 1024, "widest_gap_cm-1": 232, "branch_groups": [{"branches": 40, "range_cm-1": [0, 590], "kinetic_energy_percent": {"O": 62, "Fe": 30}}, {"branches": 4, "range_cm-1": [601, 659], "kinetic_energy_percent": {"O": 90}}, {"branches": 4, "range_cm-1": [698, 785], "kinetic_energy_percent": {"B": 61, "O": 38}}, {"branches": 4, "range_cm-1": [927, 947], "kinetic_energy_percent": {"O": 99}}, {"branches": 8, "range_cm-1": [1179, 1366], "kinetic_energy_percent": {"B": 73, "O": 27}}], "zero_point_energy_meV_per_atom": 99.2, "vibrational_free_energy_meV_per_atom": {"50 K": 99, "100 K": 99, "200 K": 93, "298 K": 83, "600 K": 19, "1000 K": -116}, "vibrational_entropy_J_per_K_mol_atoms": {"50 K": 0.3, "100 K": 2.2, "200 K": 7.9, "298 K": 13.4, "600 K": 26.4, "1000 K": 37.8}, "isochoric_heat_capacity_J_per_K_mol_atoms": {"50 K": 1.1, "100 K": 5.0, "200 K": 11.6, "298 K": 15.6, "600 K": 21.2, "1000 K": 23.4}, "isochoric_specific_heat_at_298_K_J_per_g_K": 0.68, "mean_on_site_force_constant_N_per_m": {"Fe": 232, "B": 588, "O": 331}, "rms_displacement_along_one_axis_at_298_K_Å": {"Fe": 0.064, "B": 0.066, "O": 0.072}, "rms_displacement_along_one_axis_at_0_K_Å": {"Fe": 0.039, "B": 0.051, "O": 0.053}, "rms_displacement_by_axis_at_298_K_Å": {"Fe": {"a": 0.064, "b": 0.063, "c": 0.066}, "B": {"a": 0.072, "b": 0.063, "c": 0.063}, "O": {"a": 0.078, "b": 0.068, "c": 0.069}}}, "measured": ["Measured on FeBO3 (R-3c): Debye temperature 830.2 K (single crystal, 298 K, from elastic constants, Hill average from single-crystal elastic constants, Brillouin scattering)."], "structure": {"cell": {"a": 5.654, "b": 7.479, "c": 4.39}, "sites": [["Fe", "4a", 0, 0, 0], ["B", "4c", 0.1303, 0.25, 0.4954], ["O", "4c", 0.0373, 0.25, 0.2081], ["O", "8d", 0.1854, 0.0926, 0.6444]], "relaxed_in": "r²SCAN+U (U = 2.5 eV on Fe)", "starting_structure": "a calculated one from the Open Quantum Materials Database"}, "ground_state": {"method": "r²SCAN+U", "program": "dft", "energy_above_hull_meV_per_atom": 38, "magnetic_order": "antiferromagnetic"}, "notes_on_the_results": {"notes": ["The zone's boundary is listed only where a wave doubles the cell. The softest mode there has 58% of its kinetic energy on Fe and 36% on O, and moves the atoms mostly along a. Fe moves furthest.", "The forces are those of its calculated antiferromagnetic order at 0 K.", "The remaining notes are on the crystal's structure and ground state.", "The crystal lies 38 meV per atom above another structure of this formula, a measured one (COD 1511131) in space group R-3c."]}, "run_times": {"this_property": ["r²SCAN+U single point, 81 runs (spin-polarised): from 11 s (20 atoms, 96 k-points) to 51 s (40 atoms, 48 k-points) on 16 vCPUs, summing to 42 min.", "PBEsol+U single point (20 atoms, 48 k-points, spin-polarised): 14 s on 4 vCPUs (AMD EPYC).", "PBEsol+U single point (20 atoms, 210 k-points, spin-polarised): 11 s on 16 vCPUs (AMD EPYC).", "PBEsol+U relaxation (20 atoms, 48 k-points, spin-polarised, 6 steps): 11 s on 16 vCPUs (AMD EPYC).", "PBEsol+U single point with band energies, 2 runs (20 atoms, 210 k-points, spin-polarised): 12 s (bands at 22 k-points) and 18 s (bands at 121 k-points) on 16 vCPUs (AMD EPYC).", "PBEsol+U DFPT permittivity and Born charges with their ground state (20 atoms, 72 k-points, further k-points of its own for the field's response, spin-polarised): 40 s on 16 vCPUs (AMD EPYC).", "phonopy, phonon spectrum and thermal properties from given force constants (20 atoms): 6 s on 4 vCPUs (AMD EPYC).", "phonopy, phonon density of states from given force constants (20 atoms): 3 s on 4 vCPUs (AMD EPYC).", "phonopy, phonon dispersion from given force constants (20 atoms): 2 s on 4 vCPUs (AMD EPYC).", "Together these used 12 vCPU-hours."]}}